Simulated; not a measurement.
{"formula": "YPd3Al2", "space_group": "P6_3/mmc", "property": "optical response and colour of a metal", "method": {"name": "r²SCAN", "program": "dft", "known_error": "In our tests on 21 metals, its reflectance near 633 nm missed the measured one by 4 percentage points in the median, but by 19 to 28 in copper, TiN and AuAl₂, and in an earlier test by 38 in VN."}, "notes": ["The spectrum is that of independent particles, without local fields or spin–orbit coupling. The free electrons' damping isn't calculated, but taken as 0.1 eV. The transitions between bands are smeared by 0.1 eV, and their lifetimes, which would smooth peaks and dips, are left out.", "A reflectance is a flat surface's at normal incidence, and the colour is that of its mirror reflection in daylight. They and ε are means over polarisations. The film is free-standing and has that mean ε, and the sunlight is AM1.5G. The sphere is far smaller than the wavelength, and a value for a range is a mean over photon energy.", "The lowest plasmon is taken as the first energy at which ε₁ rises through zero with an ε₂ under 2, or under 5 if that zero is sharp. The strongest peak of energy loss can lie far higher. Over 8 eV ε₁ often grazes zero, so the plasmon can be many eV wide, and another zero could have counted. Its energy hasn't been tested against measurement."], "structure": {"cell": {"a": 4.329, "c": 12.695}, "sites": [["Y", "2b", 0, 0, 0.25], ["Pd", "2a", 0, 0, 0], ["Pd", "4f", "1/3", "2/3", 0.1262], ["Al", "4f", "1/3", "2/3", 0.573]], "relaxed_in": "r²SCAN", "starting_structure": "a calculated one from the Open Quantum Materials Database"}, "values": {"unscreened_plasma_energy_of_free_electrons_eV": 5.16, "least_unscreened_plasma_energy_over_polarisations_eV": 4.32, "polarisation_of_plasmon_and_onset": "across c", "lowest_plasmon_eV": 14.2, "interband_onset_eV": null, "reflectance_percent": {"450 nm": 40, "550 nm": 43, "633 nm": 53, "650 nm": 56}, "permittivity_at_633_nm": {"ε1": -2.2, "ε2": 7.4}, "interband_ε2": {"0.5 eV": 81, "0.75 eV": 54, "1 eV": 26, "1.25 eV": 16, "1.5 eV": 9.5, "2 eV": 7.5, "3 eV": 6.2, "5 eV": 7.1}, "plasmonic_quality_−ε1/ε2_at_633_nm": 0.29, "colour_CIELAB": {"L*": 73, "a*": 2, "b*": 5, "C*": 5}, "sunlight_absorbed_by_an_opaque_piece_percent": 36, "daylight_through_a_10_nm_film_percent": 41, "width_of_hyperbolic_range_eV": 0.0, "absorption_of_a_small_sphere_in_water_um2_per_um3": {"400 to 700 nm": 28, "700 to 1350 nm": 5.5}, "mean_interband_ε2_from_800_to_2500_nm": 34}, "ground_state": {"method": "r²SCAN", "program": "dft", "energy_above_hull_meV_per_atom": 0, "magnetic_order": "none"}, "notes_on_the_results": {"notes": ["The free electrons' plasma energy is 5.16 eV (5.5 across c and 4.3 along c). The plasmon is given for light polarised across c, where the crystal conducts best. That polarisation's ε₁ first rises through zero at 2.64 eV, but with an ε₂ of 6.0 that is too damped to count as a plasmon. The lowest zero that is sharp, or has little loss, is the plasmon at 14.20 eV.", "Up to 8 eV, the mean ε₂ of the transitions between bands has local peaks of 11 at 2.4 eV, 9.5 at 4.0 eV and 5.9 at 7.0 eV. For light polarised across c, the ε₂ of the transitions between bands is already over 1 at 0.3 eV, the lowest energy that is looked at, so no onset is given. A clear window, in which it stays under 1 just above the plasmon, is looked for only where the plasmon lies under 5 eV.", "At 633 nm, by axis, ε is −4.7 + 5.0i across c and 2.9 + 12i along c. Depending on the polarisation, it reflects 58% across c and 42% along c, a contrast of 17 points by the unrounded values.", "Between 0.5 and 5 eV, a small sphere of it in water absorbs with its most prominent peak at 2.00 eV, where its cross-section for each volume is 32 μm² per μm³ and ε is −3.9 + 5.1i for the polarisation that absorbs most. By 5 eV that cross-section has risen further, to 62. The sphere's plasmon needs ε₁ near −3.5 and a small ε₂.", "From 4.55 eV to 6.66 eV, ε₁ is negative for one polarisation and positive for another, and that is the widest of several such stretches. But to count as hyperbolic it has to be larger in size than ε₂ in both, and no such range is 0.05 eV wide. Within that stretch it comes nearest at 6.04 eV, where ε is −1.6 + 4.7i across c and 2.4 + 3.9i along c."]}, "run_times": {"this_property": ["r²SCAN single point with independent-particle optics (12 atoms, 400 k-points, 176 bands, k·p interpolation between the k-points): 66 s on 4 vCPUs (AMD EPYC)."]}}